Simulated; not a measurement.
{"formula": "TiTaV2O6", "space_group": "P1", "property": "Bader charges", "method": {"name": "r²SCAN+U (U = 1.4 eV on Ti and 1 eV on V), with Bader's analysis of the density", "program": "our DFT code", "known_error": "In our tests on over 100 crystals, our DFT code's and VASP's mean charges of an element differed by 0.01 e in the median, and by about 0.3 e at most, in perchlorates, where our DFT code's match a calculation with all the electrons."}, "notes": ["A Bader charge is not an oxidation state: in a salt it's usually smaller, and in an alloy it also counts how the atoms share the space.", "Our own script averages the atoms' charges, and gives any maximum of the density on a bond between two like atoms of a non-metal or metalloid to those atoms.", "The values leave out spin–orbit coupling.", "The remaining notes are on the crystal's structure and ground state.", "In our tests on oxides, the gap in r²SCAN with a U missed measured ones by 0.5 eV on average, and was about as often too wide as too narrow.", "r²SCAN+U can choose the wrong magnetic order, or give one to a crystal that really has none.", "With a U, an order of the d orbitals can distort a crystal far more than it really does."], "caution": "The crystal's structure or ground state is in some doubt; see the notes after the results.", "structure": {"cell": {"a": 5.17, "b": 5.182, "c": 5.594, "alpha": 89.44, "beta": 62.53, "gamma": 60.09}, "sites": [["Ti", "1a", 0, 0, 0], ["Ta", "1a", 0.9937, 0.4996, 0.4954], ["V", "1a", 0.3836, 0.3073, 0.9068], ["V", "1a", 0.388, 0.8087, 0.4067], ["O", "1a", 0.1645, 0.6049, 0.699], ["O", "1a", 0.171, 0.7216, 0.2022], ["O", "1a", 0.4913, 0.122, 0.2115], ["O", "1a", 0.5226, 0.8819, 0.6952], ["O", "1a", 0.8875, 0.3962, 0.2108], ["O", "1a", 0.8929, 0.2248, 0.7027]], "relaxed_in": "r²SCAN+U (U = 1.4 eV on Ti and 1 eV on V)", "starting_structure": "a calculated one from the Alexandria database"}, "values": {"mean_charges_e": {"Ti": 2.04, "Ta": 2.91, "V": 1.59, "O": -1.35}, "mean_basin_volumes_Å3": {"Ti": 8.3, "Ta": 9.2, "V": 9.5, "O": 12.3}}, "ground_state": {"method": "r²SCAN+U", "program": "our DFT code", "energy_above_hull_meV_per_atom": 22, "magnetic_order": "antiferromagnetic"}, "notes_on_the_results": {"notes": ["The remaining notes are on the crystal's structure and ground state.", "The crystal's relaxation began in space group R3 with 10 atoms in the primitive cell, and didn't keep that symmetry.", "The lowest calculated mixture of competing phases rests on the fitted energy of V, with which that metal's compounds are usually off by 0.1 eV for each of its atoms, and seldom by over 0.3. Alloys and other metal-rich compounds of V are left out in r²SCAN+U, and one of them might lower the mixture."]}, "run_times": {"this_property": ["Our DFT code, r²SCAN+U single point with Bader charges (20 atoms, 192 k-points, spin-polarised): 2.1 min on 16 vCPUs (AMD EPYC)."]}}